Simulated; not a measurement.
{"formula": "YScMg2Au4", "space_group": "R-3m", "property": "Mössbauer parameters", "of": {"nucleus": "197Au"}, "method": {"name": "r²SCAN", "program": "dft", "known_error": "Those of linear gold(I) were 11 to 38% too small, and those of square-planar gold(III) up to 1.9 mm/s off, most of all where the measured one is near zero."}, "notes": ["Spin–orbit coupling is left out, which can move the gradients at and beside Au. In our tests it moved some heavy elements' by next to nothing, and Bi's in Bi₂Se₃ by over half.", "The line was fitted to shifts from −1.47 to +2.45 mm/s, so one outside that range may be further off."], "caution": "Some of these results are doubtful; see the notes after them.", "structure": {"cell": {"a": 4.742, "c": 23.989}, "sites": [["Y", "3a", 0, 0, 0], ["Sc", "3b", 0, 0, 0.5], ["Mg", "6c", 0, 0, 0.2469], ["Au", "6c", 0, 0, 0.1275], ["Au", "6c", 0, 0, 0.3835]], "relaxed_in": "r²SCAN", "starting_structure": "a calculated one from the Alexandria database"}, "values": {"sites": {"Au1": {"isomer_shift_mm_per_s": null, "quadrupole_splitting_mm_per_s": 0.18, "Vzz_1e21_V_per_m2": 1.67, "asymmetry": 0, "Vzz_axis": "along c (along its bonds to Mg and Y)"}, "Au2": {"isomer_shift_mm_per_s": null, "quadrupole_splitting_mm_per_s": 0.43, "Vzz_1e21_V_per_m2": 4.08, "asymmetry": 0, "Vzz_axis": "along c (towards a neighbouring Sc)"}}}, "ground_state": {"method": "r²SCAN", "program": "dft", "energy_above_hull_meV_per_atom": 6, "magnetic_order": "none"}, "notes_on_the_results": {"notes": ["The parameters are for atoms at rest. Velocities are for the γ ray of 77.3 keV. The splitting has the sign of eQVzz, for the ground level's tabulated quadrupole moment Q of +547 mb (Stone, IAEA, INDC(NDS)-0833, 2021). A site's number counts its element's sites in the structure's order.", "At Au1 the isomer shift comes out as +5.00 mm/s.", "At Au1, a coarser mesh of k-points changes the quadrupole splitting by 0.01 mm/s.", "At Au2 the isomer shift comes out as +6.05 mm/s.", "At Au2, a coarser mesh of k-points changes the quadrupole splitting by 0.03 mm/s.", "By Löwdin's projections in the DFT code, Au1's d orbitals hold 9.70 electrons, and dxy + dx²−y² − (dxz + dyz)/2 − dz² is −0.01, with z along the axis of Vzz; Au2's d orbitals hold 9.68 electrons, and dxy + dx²−y² − (dxz + dyz)/2 − dz² is +0.01, with z along the axis of Vzz. These counts move charge from anions to cations, so they compare only between sites with like neighbours, and to about 0.03 electron. A positive imbalance makes Vzz more positive, but uneven p orbitals, which aren't counted, often outweigh it.", "The isomer shift is against a source in Pt, from the density at the nucleus by a straight line that is fitted to the measured shifts of 12 sites. It misses those by nearly a fifth of their range, so the shift isn't given as a value."]}, "run_times": {"this_property": ["r²SCAN single point with electric field gradients (8 atoms, 2,916 k-points): 87 s on 4 vCPUs (Intel Xeon).", "r²SCAN single point with electric field gradients on a coarser k-mesh as a check (8 atoms, 1,323 k-points): 1.9 min on 4 vCPUs (Intel Xeon).", "r²SCAN single point (8 atoms, 784 k-points): 25 s on 4 vCPUs (AMD EPYC).", "Together these used 15 vCPU-minutes."]}}